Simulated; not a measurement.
{"formula": "BaMgRu2O8", "space_group": "P-3", "property": "magnetic ground state among collinear orders", "method": {"name": "r²SCAN", "program": "dft", "known_error": "On insulators without a U in our tests, it told rightly whether a magnet has a net moment or is an antiferromagnet in 124 of 135, missed measured ordered moments by 0.4 μB on average, and gave an order to 9 of 22 that really have none. Its competing phases and elements may have used one too. Put on one zero, their energies agreed within 0.13 meV per atom in nine of ten, but about one magnetic run in fifty ended in another state."}, "notes": ["The moments are spins alone, and a site's is that within a sphere whose radius is about 0.4 of its atom's shortest bond. That holds only a third to three quarters of a 4d or 5d ion's spin.", "A label such as O1 counts that element's sites, in the structure's order."], "caution": "Some of these results are doubtful; see the notes after them.", "structure": {"cell": {"a": 5.39, "c": 7.398}, "sites": [["Ba", "1a", 0, 0, 0], ["Mg", "1b", 0, 0, 0.5], ["Ru", "2d", "1/3", "2/3", 0.2697], ["O", "2d", "1/3", "2/3", 0.0304], ["O", "6g", 0.0546, 0.3182, 0.3242]], "relaxed_in": "r²SCAN", "starting_structure": "a calculated one from the Alexandria database"}, "values": {"magnetic_order": "antiferromagnetic", "kind_of_order_is_decided_in_this_method": true, "net_moment_μB_per_formula_unit": 0.0, "site_moments_μB": {"Ru": [0.8, -0.8], "O1": [0.24, -0.24], "O2": [0.15, -0.15]}, "list_of_orders": [{"order": "the ground state's order (spins opposed in none of the Ru–Ru pairs at 4.61 Å and all at 5.06 Å)", "energy_meV_per_magnetic_atom": -4.0}, {"order": "spins opposed in all of the Ru–Ru pairs at 4.61 Å and all at 5.06 Å", "energy_meV_per_magnetic_atom": -3.1}, {"order": "spins opposed in 1/3 of the Ru–Ru pairs at 4.61 Å and 1/3 at 5.06 Å", "energy_meV_per_magnetic_atom": -1.2}, {"order": "spins opposed in 2/3 of the Ru–Ru pairs at 4.61 Å and 1/3 at 5.06 Å", "energy_meV_per_magnetic_atom": -0.9}, {"order": "parallel spins", "energy_meV_per_magnetic_atom": 0}]}, "ground_state": {"method": "r²SCAN", "program": "dft", "energy_above_hull_meV_per_atom": 95}, "notes_on_the_results": {"notes": ["By their coarse meshes of k-points, the list's energies can be several meV off.", "Spins are parallel out to 4.61 Å, and opposed in all of the Ru–Ru pairs at 5.06 Å and in none at 5.39 Å. The spins form (001) layers 3.4 to 4.0 Å apart, two up and two down.", "This is the lowest state found from nine collinear starts. The list's distances and energies, per Ru, are from rougher runs with fewer k-points, on the structure relaxed from parallel spins. With the full k-points, and relaxed only where that promised a gain, this state lies 4.0 meV per Ru below parallel spins. Relaxing this order promised next to no gain, so its structure is the one to which the parallel start relaxed. The list leaves out further states, from +0.5 up.", "Without a U, the gap in r²SCAN of a compound with moments on an open d shell can be several times too narrow.", "The ground state leaves out spin–orbit coupling, which is strong on Ru, and can change or remove the moments, and with them the order and any gap."]}}